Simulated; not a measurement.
{"formula": "NiCu", "space_group": "R-3m", "property": "magnetic ordering temperature, exchange couplings and magnons", "method": {"name": "r²SCAN linear response, with a classical Monte Carlo", "program": "The DFT code and UppASD 6.0.2"}, "notes": ["The spins are turned slightly, with all the electrons free to relax, and the energy is mapped on E = −Σ J e·e over pairs of unit vectors, so a positive J favours parallel spins.", "The Curie–Weiss temperature is much rougher than an ordering temperature, and can have the wrong sign where couplings compete.", "A coupling's neighbours are the number of such pairs that an atom of its first site has, on average."], "caution": "Some of these results are doubtful; see the notes after them.", "values": {"neel_temperature_K": 160, "mean_field_temperature_K": 216, "curie_weiss_temperature_K": 169, "model_keeps_the_order": true, "magnon_bandwidth_meV": 436, "mean_spins_with_what_they_induce_μB": {"Ni": 0.38}, "chief_couplings": [{"pair": "Ni–Ni", "distance_Å": 2.48, "neighbours": 6, "spins": "parallel", "J_meV": 7.0}, {"pair": "Ni–Ni", "distance_Å": 4.3, "neighbours": 6, "spins": "parallel", "J_meV": 2.31}, {"pair": "Ni–Ni", "distance_Å": 4.32, "neighbours": 6, "spins": "opposed", "J_meV": -0.39}, {"pair": "Ni–Ni", "distance_Å": 4.96, "neighbours": 6, "spins": "parallel", "J_meV": -1.62}, {"pair": "Ni–Ni", "distance_Å": 6.56, "neighbours": 12, "spins": "parallel", "J_meV": 0.68}, {"pair": "Ni–Ni", "distance_Å": 7.44, "neighbours": 6, "spins": "parallel", "J_meV": -0.71}, {"pair": "Ni–Ni", "distance_Å": 11.37, "neighbours": 12, "spins": "parallel", "J_meV": -0.41}]}, "structure": {"cell": {"a": 2.481, "c": 12.243}, "sites": [["Ni", "3a", 0, 0, 0], ["Cu", "3b", 0, 0, 0.5]], "relaxed_in": "r²SCAN", "starting_structure": "a calculated one from the Materials Project"}, "ground_state": {"method": "r²SCAN", "program": "dft", "energy_above_hull_meV_per_atom": 39, "magnetic_order": "antiferromagnetic", "kind_of_order_is_decided_in_this_method": false}, "notes_on_the_results": {"notes": ["In this calculation it is a metal.", "All of one atom's couplings add up to: Ni +55.9 meV. In such a sum each counts as positive where it favours this order. The model fades them out between 12 and 24 Å, and each sum is of the faded ones, though the chief couplings are given whole. In the model, parallel spins lie 6.1 meV per spin above this order, with the structure held.", "In the model this order is stable against every small turn, so no spiral, canting or other order lies lower.", "In one direction its order has next to no stiffness, since its layers or chains are hardly coupled or since couplings cancel, and a lone layer or chain of such spins never quite orders. So the Monte Carlo's figure is only an estimate: the temperature at which the order spreads across the finite sample that was simulated, or across one of its layers. Whether and where the real crystal orders would depend on its anisotropy and on quantum fluctuations, which are left out. Couplings that oppose this order cancel 39% of those that favour it. The Monte Carlo's figure is sensitive to errors in that share.", "The magnons are from linear spin-wave theory without anisotropy, and long waves travel at 38 km/s in the fastest direction. The long waves' speed in the slowest direction couldn't be settled. But the long waves depend too much on distant couplings for that to be given as a value. The higher magnons would be broadened by the electrons' spin flips. The model holds these small moments at a fixed size, so its magnons may be far off.", "The response is on a k-mesh of 2,000 points, with a smearing of 0.1 eV.", "Moments this small change their size as they turn, which the model leaves out, so the temperatures may be wrong by a factor of two or more.", "A metal's distant couplings converge slowly. In our test on 142 metals of up to 16 atoms, by the force theorem, a k-mesh 1.5 times as fine, with the couplings faded out by 36 Å, changed the mean-field temperature by a median 1%. It changed those stiffnesses and magnon speeds that we would give as values by a median 3%, and one in ten by over 14%, and it reversed the order's stability against small turns in 9 of the metals.", "The remaining notes are on the crystal's structure and ground state.", "The magnetic order is undecided, since the lowest states are too close to rank with confidence. DFT often gives a metal weak moments that the real one lacks, so this one's may not be real."]}, "run_times": {"this_property": ["r²SCAN single point (4 atoms, 432 k-points, spin-polarised, light settings): 6 s on 4 vCPUs (AMD EPYC).", "r²SCAN single point with exchange couplings (4 atoms, 2,000 k-points, spin-polarised): 13 min on 4 vCPUs (Intel Xeon).", "UppASD, classical Heisenberg Monte Carlo temperature scan with the model's ground state and spin waves (2 spins and 2,684 couplings per cell, supercells of some thousands of spins): 13 min on 4 vCPUs (AMD EPYC).", "Together these used 1.7 vCPU-hours."]}}